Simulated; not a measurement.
{"series": "The residual resistivity of Al3Sc (L12) with Si on sites of Al", "what_changes": "their number", "about": "These values are gathered from the members' own records, and the series may have further members that aren't given here. A pair of members is compared in the methods that have both. The methods disagree on it if two put it in opposite orders, each by more than any stated margin, and it's otherwise too close to tell if one is within that margin. Signs are counted likewise. A percentage is null where the mean size is within the margin. Agreement between methods doesn't show that they're right.", "quantities": [{"quantity": "the residual resistivity, in µΩ·cm", "methods_and_checks": ["The Kubo–Greenwood formula on plane-wave DFT in VASP, with our own extrapolation from an added scattering rate η to none, in three random supercells of about 200 sites, with their atoms at rest after relaxations by a learned potential and then PBEsol. The cells' scatter leaves a value unsure by several per cent or more, in all the methods alike, so close members' order is unsure. We didn't calculate whether a crystal would hold so much disorder. We compared about 680 of our results with about 3 defects for each 100 sites, in PBEsol, with the dilute limit by another method and program, which they needn't match exactly. In hosts with ample carriers, about 530 defects with no spin gave a median of 0.99 times that limit, with four fifths between 0.78 and 1.22 times, and all between 0.3 and 2.5. Another 70 weak scatterers, whose limit is under 5 µΩ·cm, gave 0.8 to 2.3 times, and 34 that were run with spin 0.2 to 1.9. In semimetals and other hosts with few carriers, 46 gave 0.1 to 3.3 times. That leaves out the cases that we call unresolved and ten whose guests lay in another place, and no larger amount was compared. The functionals share these errors, so their spread is no bound on them. This method narrowly passed its lab check on crystals. r²SCAN (or PBEsol, for three with moments) was off by a factor of 1.32 on average, where our limit for passing is 1.35, against the measured residual resistivities of 21 crystals with 2 to 26% of vacancies or solutes. It gave 0.6 to 1.3 times the measured value, but 3.5 times for one nitride whose perfect crystal is unstable. It put in the right order all ten pairs that differ only in amount, and whose measured values differ by over 20%. None had interstitials or exchanged atoms, and none was of NiAl, TiN, Ru, Mo, Rh or Ir."], "members": [{"member": "2.9 for each 100 of all its sites, which is 4% of its Al sites", "note": "In r²SCAN, PBEsol and LDA the cells differ so much that the value is over 15% unsure. In r²SCAN, PBEsol and LDA a higher range of η moves the value by over 20%.", "r²SCAN": 4.5, "PBEsol": 5.1, "LDA": 5.1}, {"member": "5.8 for each 100 of all its sites, which is 8% of its Al sites", "r²SCAN": 11.6, "PBEsol": 12.0, "LDA": 12.0}, {"member": "12.0 for each 100 of all its sites, which is 16% of its Al sites", "r²SCAN": 20.0, "PBEsol": 20.2, "LDA": 20.5}], "agreement": {"margin": 2.0, "all methods": {"on_each_member's_sign": {"agree": 3, "disagree": 0}, "on_each_pair's_order": {"agree": 3, "disagree": 0}}, "PBEsol against r²SCAN": {"on_each_member's_sign": {"agree": 3, "disagree": 0}, "on_each_pair's_order": {"agree": 3, "disagree": 0}, "mean_difference": 0.4, "mean_absolute_difference_as_percent_of_the_mean_size": 3.3, "mean_absolute_difference_in_changes_between_members_as_percent_of_their_mean_size": 2.6}, "LDA against r²SCAN": {"on_each_member's_sign": {"agree": 3, "disagree": 0}, "on_each_pair's_order": {"agree": 3, "disagree": 0}, "mean_difference": 0.5, "mean_absolute_difference_as_percent_of_the_mean_size": 4.2, "mean_absolute_difference_in_changes_between_members_as_percent_of_their_mean_size": 1.3}}}]}